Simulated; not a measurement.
{"material": "amorphous Si₀.₉Y₀.₁O₁.₉₅ on monolayer WS₂", "family": "amorphous insulators on monolayer channels", "design": {"channel": "WS2", "host": "Si", "guest": "Y", "share": 0.1, "nitrogen": 0}, "what": "one periodic stack of amorphous Si₀.₉Y₀.₁O₁.₉₅ and monolayer WS₂, with two interfaces", "formula": "W12Y4H8O86S24Si38", "method": "A stack is periodic, with one perfect trigonal prismatic sheet of 12 formula units between the two faces of a film of the insulator. The film was melted and quenched alone by the learned potential PET-MAD, with every mass set to 25 u, and four hydrogens on each face, which extra anions balance (two H₂O in an oxide). Restraints kept it within 21 Å, the anions apart, and each hydrogen on an anion near its face. That potential, with D3's dispersion, laid the sheet on the film and set the stack's height. Then r²SCAN+rVV10 relaxed its atoms for up to about eight steps at Γ, and r²SCAN at one other k-point lined up the sheet and the film's middle by the potentials at their atoms. The insulator's edges are medians over 6 cells of the glass alone, which PET-MAD quenched and r²SCAN relaxed. They are from PBE0 with 1/ε∞ of exact exchange, in one snapshot of PET-MAD's zero-point and 300 K vibrations. The sheet is cut from the 2H crystal, as r²SCAN+rVV10 relaxes that. Its edges are the free sheet's in HSE06, each moved as spin–orbit coupling moves r²SCAN's. The code is our DFT code, but for the crystal, the spin–orbit shifts and the glass's ε∞, which are VASP's.", "check_against_measurements": {"summary": "This method failed its check, against 20 barriers for holes by photoemission on MoS₂ and WS₂ of one or more layers. A change of insulator was 1.31 eV off (root mean square), where 0.5 was allowed and predicting no change gives 1.28. The values were 1.0 eV off, and the worst, one each of TiO₂ and ZnO, 2.5 eV. Three changes of channel on silica were 0.95 eV off, against 0.57. Six conduction edges by internal photoemission were from 0.4 eV too low to 1.4 eV too high. These figures are from before hydrogen was tethered to the anions in the melt. The channel's gap, which the barrier for electrons subtracts, is unchecked, as are the density, the permittivity and the bonds.", "properties": {}}, "caveats": ["The barriers rest on the dipoles of the film's faces, which the potential and the assumed amount of hydrogen set, and the standard errors leave that out. The potential feels no long-range field, and nothing keeps a film unpolarised. So a stack's barriers are for the film's middle, between faces whose own can differ by 2 eV. An insulator that is grown on a sheet may meet it quite differently, and its screening of the sheet's gap isn't included.", "A stack has a gap if r²SCAN gives it over 0.3 eV at its one k-point. The others are averaged in, and the mean is unsound if they are the majority.", "By our own rule, a cell is partly crystallised if its cations' strongest Bragg peak is over half a perfect crystal's. Glassy ones have 0.15 to 0.4 of it, and some lie between.", "The hybrid's gaps of these glasses can miss those of real films by about 2 eV either way. Silica's is 9.9 eV against a measured 8.9 (Afanas'ev and Stesmans, 2000).", "The quick quench leaves defects in some films, such as molecules of water, or silicon with under four anions."], "against_photoemission": "This very pair wasn't compared. In the check's SiO₂ on monolayer WS₂, the barrier for holes is 0.97 eV above one group's measured value. In the check's SiO₂ on multilayer WS₂, the insulator's conduction edge over the channel's valence edge is 0.59 eV above one group's measured value, and the barrier for holes is 0.85 eV above one group's measured value. This design may miss by another amount.", "this_stack": {"electron_barrier_ev": 2.439, "hole_barrier_ev": 4.317, "r2scan_gap_at_one_k_point_ev": 2.477}, "mean_of_all_stacks": {"electron_barrier_ev": 2.53, "hole_barrier_ev": 4.235, "percent_with_a_gap": 100.0}, "partly_crystallised": false, "strongest_bragg_peak_of_the_cations": 0.209, "closest_pair_across_without_hydrogen": {"atoms": "S–O", "angstrom": 3.03}, "hydrogens_on_no_anion": 0, "oxygens_with_two_or_more_hydrogens": 1, "silicons_with_under_four_anions": 0, "quench_ps": 13.8, "structure_from_learned_potential": {"lattice_angstrom": [[10.97, 0.0, 0.0], [-5.485, 9.5, 0.0], [0.0, 0.0, 28.367]], "sites_fractional": [["W", 0.162, 0.6819, 0.0579], ["S", 0.829, 0.3488, 0.0029], ["S", 0.8292, 0.3491, 0.1131], ["W", 0.3291, 0.015, 0.0582], ["S", 0.9954, 0.6822, 0.0028], ["S", 0.9958, 0.6823, 0.1131], ["W", 0.162, 0.1818, 0.0585], ["S", 0.829, 0.8481, 0.0029], ["S", 0.8282, 0.8487, 0.1126], ["W", 0.3285, 0.5153, 0.0581], ["S", 0.9957, 0.1823, 0.0032], ["S", 0.9949, 0.1814, 0.1132], ["W", 0.4956, 0.8484, 0.0574], ["S", 0.1622, 0.5155, 0.0029], ["S", 0.162, 0.5159, 0.1131], ["W", 0.496, 0.3492, 0.0583], ["S", 0.1629, 0.016, 0.0036], ["S", 0.1626, 0.015, 0.1131], ["W", 0.6614, 0.6816, 0.0581], ["S", 0.3286, 0.3484, 0.0033], ["S", 0.3289, 0.3487, 0.1133], ["W", 0.8283, 0.015, 0.0578], ["S", 0.4952, 0.6814, 0.0028], ["S", 0.4949, 0.6828, 0.113], ["W", 0.6634, 0.182, 0.058], ["S", 0.3284, 0.8491, 0.0028], ["S", 0.3295, 0.8483, 0.1124], ["W", 0.8291, 0.5154, 0.0581], ["S", 0.4966, 0.1821, 0.0034], ["S", 0.496, 0.1821, 0.1129], ["W", 0.9954, 0.8483, 0.0582], ["S", 0.6621, 0.5156, 0.0034], ["S", 0.6628, 0.5156, 0.1133], ["W", 0.9955, 0.3487, 0.0581], ["S", 0.6621, 0.0155, 0.0024], ["S", 0.6616, 0.0147, 0.1128], ["O", 0.5843, 0.5092, 0.8564], ["Si", 0.9761, 0.9277, 0.4121], ["Si", 0.9967, 0.541, 0.6373], ["O", 0.4437, 0.7358, 0.557], ["O", 0.2805, 0.3281, 0.2901], ["Si", 0.4449, 0.9778, 0.4063], ["O", 0.061, 0.6334, 0.868], ["O", 0.3459, 0.2752, 0.4568], ["O", 0.59, 0.2668, 0.2923], ["O", 0.0985, 0.0139, 0.5277], ["Si", 0.2594, 0.6939, 0.3551], ["O", 0.9053, 0.3446, 0.858], ["O", 0.3582, 0.6259, 0.3554], ["O", 0.7975, 0.4293, 0.5328], ["O", 0.0578, 0.3479, 0.7143], ["O", 0.8239, 0.5384, 0.4591], ["O", 0.4344, 0.7427, 0.6535], ["O", 0.6765, 0.586, 0.5342], ["Si", 0.2506, 0.0981, 0.6958], ["O", 0.9867, 0.9087, 0.2064], ["O", 0.2608, 0.3475, 0.3814], ["O", 0.1654, 0.5922, 0.6309], ["Si", 0.5096, 0.6425, 0.369], ["O", 0.3491, 0.0302, 0.2841], ["Si", 0.7103, 0.2966, 0.2538], ["O", 0.4948, 0.1327, 0.6014], ["Si", 0.9464, 0.8901, 0.5132], ["O", 0.9574, 0.4201, 0.4636], ["O", 0.8512, 0.8254, 0.288], ["Si", 0.639, 0.0395, 0.4866], ["O", 0.5304, 0.6518, 0.4246], ["Si", 0.414, 0.0444, 0.5548], ["Si", 0.7819, 0.8876, 0.325], ["O", 0.6617, 0.9128, 0.6069], ["O", 0.1807, 0.1987, 0.7021], ["O", 0.116, 0.1463, 0.9057], ["Si", 0.2269, 0.0998, 0.887], ["O", 0.2367, 0.107, 0.8304], ["O", 0.8554, 0.0823, 0.8566], ["O", 0.261, 0.0339, 0.746], ["O", 0.3158, 0.8179, 0.3982], ["Y", 0.0876, 0.8701, 0.5988], ["O", 0.6505, 0.1789, 0.2122], ["O", 0.3877, 0.23, 0.904], ["O", 0.0205, 0.2252, 0.3277], ["O", 0.6109, 0.3014, 0.4597], ["Si", 0.7806, 0.3617, 0.4786], ["O", 0.282, 0.7706, 0.3051], ["O", 0.568, 0.9703, 0.4359], ["Si", 0.8096, 0.5771, 0.5148], ["O", 0.4137, 0.4623, 0.5413], ["O", 0.8225, 0.5152, 0.8234], ["Si", 0.1536, 0.3145, 0.6781], ["O", 0.3935, 0.2252, 0.3492], ["Si", 0.5223, 0.7564, 0.6059], ["O", 0.0871, 0.8155, 0.2702], ["O", 0.4157, 0.2029, 0.6798], ["Si", 0.0679, 0.4965, 0.7299], ["O", 0.155, 0.9666, 0.6634], ["O", 0.0752, 0.2619, 0.6262], ["O", 0.8817, 0.7172, 0.8797], ["O", 0.1287, 0.2984, 0.4645], ["O", 0.2934, 0.8485, 0.2156], ["Si", 0.2066, 0.2479, 0.4261], ["O", 0.6988, 0.9458, 0.5105], ["Si", 0.3665, 0.3557, 0.3397], ["O", 0.0792, 0.3653, 0.5425], ["O", 0.2913, 0.1981, 0.603], ["Si", 0.0046, 0.9013, 0.2627], ["Si", 0.4594, 0.1442, 0.3204], ["O", 0.6989, 0.1562, 0.7978], ["O", 0.8551, 0.8886, 0.5595], ["O", 0.5561, 0.396, 0.6071], ["Si", 0.2532, 0.8661, 0.2692], ["Si", 0.7872, 0.1799, 0.8484], ["Si", 0.1172, 0.2077, 0.2861], ["O", 0.5754, 0.6416, 0.6097], ["O", 0.2954, 0.4649, 0.6673], ["O", 0.8904, 0.9004, 0.4624], ["Si", 0.0902, 0.4145, 0.4867], ["O", 0.3824, 0.059, 0.4369], ["Si", 0.4446, 0.2035, 0.4667], ["Si", 0.2524, 0.9908, 0.7992], ["O", 0.5067, 0.0625, 0.3576], ["Y", 0.0639, 0.6591, 0.435], ["O", 0.4, 0.9928, 0.8144], ["O", 0.0344, 0.5004, 0.7847], ["Si", 0.4431, 0.2361, 0.624], ["O", 0.9658, 0.5213, 0.6944], ["O", 0.4396, 0.8225, 0.9058], ["O", 0.6325, 0.1171, 0.8772], ["O", 0.9181, 0.3833, 0.6129], ["O", 0.829, 0.2799, 0.2823], ["O", 0.0061, 0.2001, 0.2449], ["Y", 0.4393, 0.6399, 0.4927], ["Y", 0.2339, 0.2412, 0.5392], ["Si", 0.2865, 0.6099, 0.6679], ["O", 0.7593, 0.2007, 0.4827], ["O", 0.1051, 0.0549, 0.2868], ["Si", 0.7525, 0.5562, 0.867], ["O", 0.9613, 0.6492, 0.6133], ["Si", 0.9787, 0.2921, 0.59], ["O", 0.8628, 0.14, 0.5706], ["O", 0.2704, 0.9055, 0.5639], ["O", 0.7726, 0.4513, 0.2308], ["Si", 0.9591, 0.4976, 0.8333], ["O", 0.398, 0.1647, 0.5219], ["O", 0.1535, 0.9252, 0.8985], ["Si", 0.5551, 0.1239, 0.8269], ["Si", 0.0531, 0.781, 0.8661], ["O", 0.5363, 0.2607, 0.8294], ["Si", 0.5525, 0.5157, 0.5753], ["O", 0.689, 0.4173, 0.9048], ["O", 0.1017, 0.5911, 0.371], ["O", 0.7763, 0.0182, 0.2991], ["O", 0.2167, 0.572, 0.4772], ["O", 0.027, 0.8166, 0.4073], ["O", 0.9473, 0.7387, 0.5194], ["O", 0.5157, 0.0182, 0.5213], ["O", 0.2309, 0.621, 0.7202], ["O", 0.8757, 0.9337, 0.3721], ["Si", 0.7681, 0.9734, 0.5634], ["Si", 0.8941, 0.1804, 0.2886], ["O", 0.1115, 0.0862, 0.4149], ["O", 0.1131, 0.8402, 0.8129], ["Si", 0.5342, 0.3445, 0.8761], ["O", 0.507, 0.5054, 0.3438], ["O", 0.6243, 0.7753, 0.3386], ["H", 0.3919, 0.9009, 0.2079], ["H", 0.807, 0.531, 0.2516], ["H", 0.9128, 0.9233, 0.1946], ["H", 0.6045, 0.1949, 0.1858], ["H", 0.9467, 0.1176, 0.8712], ["H", 0.1448, 0.2133, 0.9312], ["H", 0.4069, 0.7913, 0.8742], ["H", 0.5153, 0.9186, 0.9021]]}, "structure_after_r2scan": {"lattice_angstrom": [[10.97, 0.0, 0.0], [-5.485, 9.5, 0.0], [0.0, 0.0, 28.367]], "sites_fractional": [["W", 0.2108, 0.7474, 0.0557], ["S", 0.8778, 0.4146, 0.0002], ["S", 0.8775, 0.4138, 0.1112], ["W", 0.3775, 0.0806, 0.056], ["S", 0.0435, 0.7466, 0.0005], ["S", 0.0441, 0.747, 0.1112], ["W", 0.2114, 0.2477, 0.0558], ["S", 0.8775, 0.9133, 0.0], ["S", 0.8769, 0.9146, 0.1107], ["W", 0.3773, 0.5811, 0.0556], ["S", 0.0448, 0.2488, 0.0006], ["S", 0.0439, 0.2473, 0.1108], ["W", 0.5445, 0.9142, 0.0551], ["S", 0.2109, 0.5815, 0.0002], ["S", 0.2111, 0.5812, 0.1111], ["W", 0.5444, 0.4148, 0.0558], ["S", 0.2108, 0.0799, 0.0011], ["S", 0.2104, 0.0805, 0.1113], ["W", 0.7106, 0.7475, 0.0557], ["S", 0.3779, 0.4145, 0.0004], ["S", 0.3775, 0.4146, 0.1111], ["W", 0.8774, 0.0805, 0.0552], ["S", 0.5444, 0.7471, 0.0001], ["S", 0.5438, 0.7479, 0.1109], ["W", 0.7117, 0.2474, 0.0555], ["S", 0.377, 0.9149, 0.0005], ["S", 0.3787, 0.9142, 0.1107], ["W", 0.8772, 0.5804, 0.0559], ["S", 0.544, 0.247, 0.0008], ["S", 0.5449, 0.2479, 0.1107], ["W", 0.0436, 0.9134, 0.0559], ["S", 0.7108, 0.5813, 0.0006], ["S", 0.7109, 0.5811, 0.1112], ["W", 0.0445, 0.4152, 0.0557], ["S", 0.7111, 0.081, 0.9997], ["S", 0.7115, 0.0802, 0.1105], ["O", 0.5705, 0.5028, 0.8569], ["Si", 0.9606, 0.9074, 0.4122], ["Si", 0.9799, 0.5206, 0.6368], ["O", 0.4334, 0.723, 0.5558], ["O", 0.2752, 0.3036, 0.2914], ["Si", 0.42, 0.946, 0.412], ["O", 0.0454, 0.6226, 0.8693], ["O", 0.3293, 0.2504, 0.4587], ["O", 0.5991, 0.2277, 0.2993], ["O", 0.0892, 0.9917, 0.5289], ["Si", 0.2459, 0.6695, 0.3562], ["O", 0.8905, 0.3351, 0.8583], ["O", 0.3482, 0.6058, 0.3589], ["O", 0.7812, 0.404, 0.5321], ["O", 0.0437, 0.3351, 0.7159], ["O", 0.8062, 0.5135, 0.4585], ["O", 0.4179, 0.7257, 0.6521], ["O", 0.666, 0.566, 0.5346], ["Si", 0.2345, 0.0844, 0.697], ["O", 0.999, 0.9111, 0.2117], ["O", 0.2506, 0.323, 0.3817], ["O", 0.1488, 0.5724, 0.6303], ["Si", 0.5024, 0.6252, 0.3696], ["O", 0.3407, 0.0111, 0.2894], ["Si", 0.6807, 0.2536, 0.2495], ["O", 0.4805, 0.1205, 0.6069], ["Si", 0.9366, 0.8687, 0.5139], ["O", 0.9444, 0.3998, 0.4644], ["O", 0.8463, 0.8029, 0.2906], ["Si", 0.6267, 0.0184, 0.4894], ["O", 0.5285, 0.6361, 0.425], ["Si", 0.4102, 0.0344, 0.5592], ["Si", 0.7723, 0.8673, 0.3245], ["O", 0.6515, 0.8957, 0.6074], ["O", 0.16, 0.1804, 0.7034], ["O", 0.0944, 0.1354, 0.9016], ["Si", 0.2108, 0.0917, 0.8872], ["O", 0.2219, 0.0963, 0.8305], ["O", 0.8365, 0.0708, 0.8557], ["O", 0.2396, 0.0149, 0.7463], ["O", 0.2906, 0.7889, 0.4009], ["Y", 0.0806, 0.8501, 0.5992], ["O", 0.5825, 0.1299, 0.2126], ["O", 0.3705, 0.2242, 0.9039], ["O", 0.008, 0.217, 0.3227], ["O", 0.5935, 0.2771, 0.46], ["Si", 0.7647, 0.3376, 0.4776], ["O", 0.2779, 0.7514, 0.307], ["O", 0.533, 0.9279, 0.4441], ["Si", 0.7963, 0.5539, 0.5146], ["O", 0.402, 0.4465, 0.5404], ["O", 0.8074, 0.5065, 0.8242], ["Si", 0.1375, 0.2994, 0.6798], ["O", 0.398, 0.2115, 0.352], ["Si", 0.5089, 0.7411, 0.6052], ["O", 0.0833, 0.7959, 0.2732], ["O", 0.3995, 0.1962, 0.6826], ["Si", 0.052, 0.4838, 0.7305], ["O", 0.1474, 0.9565, 0.6619], ["O", 0.0599, 0.2462, 0.6279], ["O", 0.8683, 0.7083, 0.8808], ["O", 0.1149, 0.2779, 0.4646], ["O", 0.2974, 0.8398, 0.2183], ["Si", 0.193, 0.2257, 0.4269], ["O", 0.6899, 0.9258, 0.5115], ["Si", 0.3614, 0.3347, 0.3411], ["O", 0.0677, 0.3479, 0.5429], ["O", 0.2809, 0.1921, 0.6042], ["Si", 0.0036, 0.8848, 0.2676], ["Si", 0.4562, 0.1196, 0.3255], ["O", 0.6842, 0.1513, 0.7978], ["O", 0.8448, 0.8673, 0.5601], ["O", 0.5455, 0.3841, 0.6083], ["Si", 0.2505, 0.8491, 0.2713], ["Si", 0.7711, 0.1709, 0.8485], ["Si", 0.1108, 0.1848, 0.2881], ["O", 0.5621, 0.6266, 0.6087], ["O", 0.2803, 0.4488, 0.6684], ["O", 0.8801, 0.882, 0.4635], ["Si", 0.0782, 0.3952, 0.4868], ["O", 0.3606, 0.0298, 0.4426], ["Si", 0.4287, 0.1802, 0.4694], ["Si", 0.2367, 0.9787, 0.8002], ["O", 0.4908, 0.0329, 0.3647], ["Y", 0.0429, 0.6332, 0.4323], ["O", 0.3869, 0.9858, 0.8136], ["O", 0.0181, 0.4919, 0.7848], ["Si", 0.4299, 0.2272, 0.627], ["O", 0.9492, 0.5038, 0.6937], ["O", 0.4117, 0.8168, 0.9043], ["O", 0.6166, 0.1077, 0.8772], ["O", 0.9014, 0.363, 0.6122], ["O", 0.8208, 0.2459, 0.2626], ["O", 0.0068, 0.1626, 0.2422], ["Y", 0.4289, 0.6276, 0.4913], ["Y", 0.2217, 0.2236, 0.5397], ["Si", 0.2708, 0.5935, 0.6678], ["O", 0.7452, 0.1763, 0.4771], ["O", 0.0947, 0.0319, 0.2974], ["Si", 0.7379, 0.5482, 0.868], ["O", 0.9457, 0.6288, 0.6119], ["Si", 0.9661, 0.2742, 0.5903], ["O", 0.8555, 0.121, 0.5699], ["O", 0.2685, 0.8915, 0.5658], ["O", 0.7213, 0.404, 0.2266], ["Si", 0.9438, 0.4887, 0.8342], ["O", 0.39, 0.1501, 0.5253], ["O", 0.1403, 0.9179, 0.8993], ["Si", 0.5403, 0.117, 0.8272], ["Si", 0.0399, 0.7716, 0.8678], ["O", 0.521, 0.2533, 0.8303], ["Si", 0.5399, 0.4998, 0.5749], ["O", 0.6733, 0.4091, 0.9055], ["O", 0.0865, 0.5643, 0.3696], ["O", 0.7698, 0.9965, 0.2962], ["O", 0.205, 0.5515, 0.4766], ["O", 0.008, 0.7936, 0.4062], ["O", 0.9355, 0.7155, 0.5183], ["O", 0.5266, 0.0211, 0.5293], ["O", 0.2145, 0.6078, 0.7194], ["O", 0.8592, 0.9171, 0.3733], ["Si", 0.7593, 0.9536, 0.5643], ["Si", 0.8868, 0.1549, 0.2807], ["O", 0.0981, 0.0645, 0.4153], ["O", 0.0984, 0.8285, 0.8143], ["Si", 0.5184, 0.3379, 0.8769], ["O", 0.4981, 0.4869, 0.345], ["O", 0.6128, 0.7557, 0.3373], ["H", 0.3923, 0.9098, 0.2094], ["H", 0.7651, 0.4885, 0.2452], ["H", 0.9768, 0.9828, 0.2032], ["H", 0.5661, 0.1625, 0.1827], ["H", 0.9296, 0.1033, 0.8687], ["H", 0.1066, 0.193, 0.9289], ["H", 0.4211, 0.7583, 0.8809], ["H", 0.4949, 0.9088, 0.9004]]}, "definitions": "The barrier for holes is the channel's valence edge less the insulator's, and that for electrons is the insulator's conduction edge less the channel's. By our own rule, the glass's valence edge passes over one filled level for every 20 anions, which in oxides usually puts it 0.2 to 0.7 eV under the highest, and with nitrogen can put it further. Its conduction edge passes over up to as many empty levels that are spread over fewer than ten atoms.", "run_times": ["r²SCAN and HSE06 on the channel in our DFT code, 2 runs (3 to 12 atoms): 22 to 28 s each on 16 vCPUs (AMD EPYC, Intel Xeon).", "melt, quench and vibrations of the glass with PET-MAD, 6 runs (115 atoms): 2,351 to 2,452 s each on 4 vCPUs (AMD EPYC).", "r²SCAN relaxation of the glass in our DFT code, 6 runs (115 atoms): 103 to 440 s each on 16 vCPUs (AMD EPYC).", "levels of the glass in our DFT code, once with HSE06 and twice with dielectric-dependent PBE0, 6 runs (115 atoms): 226 to 365 s each on 16 vCPUs (AMD EPYC).", "melt and quench of the film with PET-MAD, 16 runs (136 atoms): 874 to 1,687 s each on 4 vCPUs (AMD EPYC, Intel Xeon).", "relaxation of the sheet on the film with PET-MAD and D3, 16 runs (172 atoms): 528 to 1,140 s each on 4 vCPUs (AMD EPYC).", "r²SCAN+rVV10 relaxation of the stack in our DFT code, 16 runs (172 atoms): 67 to 149 s each on 16 vCPUs (AMD EPYC, Intel Xeon)."]}